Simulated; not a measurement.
{"formula": "Ba8Pd3Ag", "space_group": "R-3m", "property": "relaxed structure and formation energy", "method": {"name": "r²SCAN+rVV10", "program": "dft", "known_error": "On layered crystals in our tests, it missed measured formation enthalpies by 0.08 eV per atom and volumes by 1.9% on average. Its competing phases and elements may have used any of our builds. Put on one zero, their energies agreed within 0.13 meV per atom in nine of ten, but about one magnetic run in fifty ended in another state."}, "notes": ["A learned potential took the relaxation's first steps, and DFT finished it. No distortion of lower symmetry was looked for, except any that an order of spins or orbitals brings, so the crystal may be unstable against one.", "The hull is built from a list of measured and predicted phases of these elements, in the same method. Most of those were relaxed by a learned potential and then loosely by DFT, which in a few left the potential's cell as it was.", "In our tests the cohesive energies of 22 transition metals missed by 0.4 eV per atom on average, and a compound carries its elements' errors in proportion.", "The states at the Fermi level are averaged over about 0.1 eV.", "A label such as Ba1 counts that element's sites, in the structure's order.", "The formation energy is relative to bcc Ba, fcc Pd (ferromagnetic in r²SCAN+rVV10, unlike the real metal; the moments lower that metal by about 10 meV per Pd atom) and fcc Ag.", "Our list of phases has no other structure of this formula, so none was compared."], "caution": "Some of these results are doubtful; see the notes after them.", "structure": {"cell": {"a": 9.299, "c": 21.782}, "sites": [["Ba", "6c", 0, 0, 0.246], ["Ba", "18h", 0.1598, 0.8402, 0.0873], ["Pd", "9d", 0.5, 0, 0.5], ["Ag", "3b", 0, 0, 0.5]], "relaxed_in": "r²SCAN+rVV10", "before_relaxation": {"source": "a calculated one from the Alexandria database", "space_group": "R-3m", "cell": {"a": 9.451, "c": 22.322}, "sites": [["Ba", "6c", 0, 0, 0.2447], ["Ba", "18h", 0.1599, 0.8401, 0.0884], ["Pd", "9d", 0.5, 0, 0.5], ["Ag", "3b", 0, 0, 0.5]]}}, "values": {"formation_energy_eV_per_atom": -0.335, "energy_above_hull_meV_per_atom": 19, "cohesive_energy_eV_per_atom": 3.19, "band_gap_eV": 0.0, "states_at_fermi_level_per_eV_per_atom": 0.63, "unenhanced_sommerfeld_coefficient_mJ_per_K2_per_mol_of_atoms": 1.48, "density_g_per_cm3": 4.66, "volume_Å3_per_atom": 45.31, "magnetic_order": "ferromagnetic", "kind_of_order_is_decided_in_this_method": false, "net_moment_μB_per_formula_unit": 0.77, "dimensions_of_bonding": 2, "is_polar": false, "nearest_neighbours_Å": {"Ba–Pd": 3.15, "Ba–Ag": 3.29}, "neighbours": {"Ba1": "3 Pd at 3.19 Å", "Ba2": "2 Pd at 3.15 Å and 1 Ag at 3.29 Å", "Pd": "6 Ba (4 at 3.15 and 2 at 3.19 Å) [octahedron, angles 86 to 94°]", "Ag": "6 Ba at 3.29 Å [octahedron, angles 85 to 95°]"}, "lowest_mixture_of_other_formulas": [{"formula": "Ba2Pd", "space_group": "R3m", "share_of_atoms": 0.562, "formation_energy_eV_per_atom": -0.415, "structure_is_from": "OQMD"}, {"formula": "Ba10Pd3", "space_group": "C2", "share_of_atoms": 0.271, "formation_energy_eV_per_atom": -0.3, "structure_is_from": "our own calculations"}, {"formula": "BaAg", "space_group": "Pnma", "share_of_atoms": 0.167, "formation_energy_eV_per_atom": -0.242, "structure_is_from": "the Materials Project"}], "energy_above_that_mixture_meV_per_atom": 19}, "notes_on_the_results": {"notes": ["The strongest bonds, judged by their lengths, form layers, and the shortest contact between those is Ba–Ba at 4.59 Å.", "The relaxed crystal is itself among the listed phases, one from Alexandria.", "The magnetic order is undecided, since no order with opposed spins was tried. DFT often gives a metal weak moments that the real one lacks, so this one's may not be real.", "The Ba–Ba contact of 4.59 Å isn't counted as a bond, but is at most 5% longer than the bonds in Ba metal, so the crystal's bonding may well be three-dimensional after all."]}, "run_times": {"relaxation_and_ground_state": ["The learned potential PET-MAD, first guess at the structure, which DFT may not use (12 atoms): 12 s on 4 vCPUs (Intel Xeon).", "r²SCAN+rVV10 single point, 2 runs (12 atoms): 16 s (4×4×4 k-mesh, light settings) and 20 s (3×3×3 k-mesh, spin-polarised) on 4 vCPUs (AMD EPYC).", "r²SCAN+rVV10 single point, 2 runs (12 atoms, 4×4×4 k-mesh, spin-polarised, light settings): 10 to 13 s each on 16 vCPUs (AMD EPYC).", "r²SCAN+rVV10 relaxation, 5 runs (12 atoms): from 15 s (4×4×4 k-mesh, 6 steps) to 36 s (243 k-points, spin-polarised, 2 steps) on 16 vCPUs (AMD EPYC), summing to 2.1 min.", "r²SCAN+rVV10 single point with band energies (12 atoms, 243 k-points, bands at 60 k-points, spin-polarised): 47 s on 16 vCPUs (AMD EPYC).", "Together these used 55 vCPU-minutes."]}}